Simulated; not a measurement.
{"formula": "K2InGaO4", "space_group": "I-4", "property": "orbital make-up of the electronic states", "method": {"name": "r²SCAN, with Löwdin's projections of the states", "program": "our DFT code", "known_error": "In our tests on 61 crystals, our DFT code and VASP agreed within 0.05 eV on a centre and 1 point on a share nine times in ten, but another choice of orbitals often changes a share by 10 to 60% of itself, and typically moves a centre by 0.1 eV, or by 0.3 for an early metal's d and 0.7 for a metal's p."}, "notes": ["Our DFT code projects the states on free atoms' orbitals, made orthogonal by Löwdin's method, and our own script averages over energy, so counts and shares are approximate.", "A shell's centre is the mean energy of the middle 80% of its filled states, over all its element's atoms, and its marks are the means around their 10% and 90% points. Its count includes its share of the bonds, so a formally empty shell has one too.", "What a shell has below the lowest energy that is counted, as in the 2s bands of N, O and F, is left out, so its count can be short.", "Energies are from the valence-band top, and states are counted down to −12 eV, or −17 for K 3p, In 5s and Ga 4s. A shell may have gaps between its marks, so its centre is a mean and needn't be a level. Weight in a distant band can pull a mark far out, and the centre too.", "The shares of the highest filled and the lowest empty state are means over any states that are degenerate with them. Those within 0.3 eV can differ, since a flatter band nearby can outweigh that state.", "These states are calculated without spin–orbit coupling, which would split In 5p.", "The remaining notes are on the crystal's structure and ground state.", "The gap in r²SCAN is typically 20 to 30% too narrow, by our tests."], "caution": "Some of these results are doubtful; see the notes after them.", "values": {"filled_shells": {"K 3p": {"electrons_per_atom": 5.9, "centre_eV": -11.82, "lower_mark_eV": -12.2, "upper_mark_eV": -11.4}, "In 5s": {"electrons_per_atom": 0.6, "centre_eV": -4.24, "lower_mark_eV": -5.5, "upper_mark_eV": -2.4}, "In 5p": {"electrons_per_atom": 0.8, "centre_eV": -2.15, "lower_mark_eV": -4.6, "upper_mark_eV": -0.9}, "Ga 4s": {"electrons_per_atom": 0.5, "centre_eV": -4.71, "lower_mark_eV": -6.3, "upper_mark_eV": -3.3}, "Ga 4p": {"electrons_per_atom": 0.8, "centre_eV": -2.47, "lower_mark_eV": -6.0, "upper_mark_eV": -1.4}, "O 2p": {"electrons_per_atom": 5.1, "centre_eV": -1.33, "lower_mark_eV": -3.8, "upper_mark_eV": -0.4}}, "shares_within_0.3_eV_of_the_valence_band_top_percent": {"O 2p": 95, "the rest": 5}, "shares_within_0.3_eV_of_the_conduction_band_bottom_percent": {"O 2p": 15, "In 5s": 14, "Ga 4s": 5, "the rest": 65}, "shares_of_the_highest_filled_state_percent": {"O 2p": 95, "the rest": 5}, "shares_of_the_lowest_empty_state_percent": {"In 5s": 14, "O 2p": 12, "Ga 4s": 5, "the rest": 70}}, "structure": {"cell": {"a": 5.836, "c": 7.728}, "sites": [["K", "2a", 0, 0, 0], ["K", "2c", 0, 0.5, 0.25], ["In", "2b", 0, 0, 0.5], ["Ga", "2d", 0, 0.5, 0.75], ["O", "8g", 0.1487, 0.2686, 0.6301]], "relaxed_in": "r²SCAN", "starting_structure": "a calculated one from the Alexandria database"}, "ground_state": {"method": "r²SCAN", "program": "our DFT code", "energy_above_hull_meV_per_atom": 58, "magnetic_order": "none"}, "notes_on_the_results": {"notes": ["The highest energy at which K 3p holds most of the states is −11.36 eV, and the next band begins 5.85 eV above that.", "The rest of the states lies in shells that aren't named, such as most elements' outer s, or in no orbital, as between the atoms. At the conduction-band bottom it is so large that the named shells are a poor description. Most metals' empty p shells aren't projected on, so their neighbours' counts and shares take in part of that weight."]}, "run_times": {"this_property": ["Our DFT code, r²SCAN single point with density of states (8 atoms, 6×6×6 k-mesh, 14×14×14 k-mesh for the density of states): 34 s on 16 vCPUs (Intel Xeon)."]}}